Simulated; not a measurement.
{"formula": "Sr2BiFeO5", "space_group": "Cmc2_1", "property": "relaxed structure and formation energy", "method": {"name": "r²SCAN+U (U = 2.5 eV on Fe)", "program": "dft", "known_error": "On oxides and halides with a U in our tests, it missed measured formation enthalpies by 0.03 eV per atom and volumes by 1% on average. Its competing phases and elements may have used any of our builds. Put on one zero, their energies agreed within 0.13 meV per atom in nine of ten, but about one magnetic run in fifty ended in another state."}, "notes": ["A learned potential took the relaxation's first steps, and DFT finished it. No distortion of lower symmetry was looked for, except any that an order of spins or orbitals brings, so the crystal may be unstable against one.", "The values with spin–orbit coupling rest on a further run, with no atom moved and the spins started along c. All the others leave it out. In our tests on four compounds of Pb, formation energies lay 0.12 eV per atom below measured enthalpies on average without the coupling, and 0.03 below with it.", "The hull is built from a list of measured and predicted phases of these elements, in the same method. Most of those were relaxed by a learned potential and then loosely by DFT, which in a few left the potential's cell as it was.", "The energies of the metals with a U, and of O₂, F₂ and Cl₂, each have a shift that is fitted to measured formation enthalpies.", "A label such as Sr1 counts that element's sites, in the structure's order.", "The formation energy is relative to fcc Sr (ferromagnetic in r²SCAN, unlike the real metal; the moments lower that metal by about 8 meV per Sr atom), rhombohedral Bi, Fe's fitted energy and O₂'s fitted energy.", "Our list of phases has no other structure of this formula, so none was compared.", "Its gap is called direct or indirect in the zone of the magnetic cell, which is twice as large as the crystal's primitive cell and folds its bands.", "In our tests on oxides, the gap in r²SCAN with a U missed measured ones by 0.5 eV on average, and was about as often too wide as too narrow.", "r²SCAN+U can choose the wrong magnetic order, or give one to a crystal that really has none."], "structure": {"cell": {"a": 3.505, "b": 13.879, "c": 11.608}, "sites": [["Sr", "4a", 0, 0.0863, 0], ["Sr", "4a", 0, 0.1598, 0.3062], ["Bi", "4a", 0, 0.1955, 0.5839], ["Fe", "4a", 0, 0.4617, 0.243], ["O", "4a", 0, 0.0051, 0.6862], ["O", "4a", 0, 0.2621, 0.9541], ["O", "4a", 0, 0.3266, 0.2209], ["O", "4a", 0, 0.3377, 0.6413], ["O", "4a", 0, 0.4918, 0.8919]], "relaxed_in": "r²SCAN+U (U = 2.5 eV on Fe)", "before_relaxation": {"source": "a calculated one from the Alexandria database", "space_group": "Cmc2_1", "cell": {"a": 3.556, "b": 14.082, "c": 11.713}, "sites": [["Sr", "4a", 0, 0.0882, 0], ["Sr", "4a", 0, 0.1586, 0.3055], ["Bi", "4a", 0, 0.1962, 0.5861], ["Fe", "4a", 0, 0.4598, 0.242], ["O", "4a", 0, 0.0075, 0.6817], ["O", "4a", 0, 0.2652, 0.9548], ["O", "4a", 0, 0.325, 0.223], ["O", "4a", 0, 0.3401, 0.6426], ["O", "4a", 0, 0.4955, 0.8914]]}}, "values": {"formation_energy_eV_per_atom": -2.236, "energy_above_hull_meV_per_atom": 78, "band_gap_eV": 2.59, "gap_is_direct": false, "least_direct_gap_eV": 2.6, "density_g_per_cm3": 6.12, "volume_Å3_per_atom": 15.69, "magnetic_order": "antiferromagnetic", "kind_of_order_is_decided_in_this_method": true, "net_moment_μB_per_formula_unit": 0.0, "formation_energy_with_spin_orbit_eV_per_atom": -2.189, "band_gap_with_spin_orbit_eV": 2.51, "dimensions_of_bonding": 3, "is_polar": true, "nearest_neighbours_Å": {"Fe–O": 1.84, "Bi–O": 2.08, "Sr–O": 2.5}, "neighbours": {"Sr1": "6 O at 2.50 to 2.62 Å", "Sr2": "8 O at 2.52 to 2.91 Å", "Bi": "6 O (1 at 2.08, 4 at 2.38 to 2.39 and 1 at 2.90 Å)", "Fe": "4 O (1 at 1.84, 1 at 1.89 and 2 at 1.93 Å) [FeO₄, with angles of 101, 104, 118 and 131°]", "O1": "2 Fe at 1.93 Å (131° apart), 2 Sr at 2.51 and 2.68 Å and 1 Bi at 2.90 Å", "O2": "2 Bi at 2.38 Å and 3 Sr (1 at 2.50 and 2 at 2.68 Å)", "O3": "1 Fe at 1.89 Å, 2 Bi at 2.39 Å and 1 Sr at 2.52 Å", "O4": "1 Bi at 2.08 Å and 4 Sr (2 at 2.60 and 2 at 2.62 Å)", "O5": "1 Fe at 1.84 Å and 4 Sr (2 at 2.52 and 2 at 2.91 Å)"}, "shortest_distances_of_other_pairs_Å": {"Sr–Bi": 3.26, "Sr–Fe": 3.34, "Bi–Fe": 3.35, "Sr–Sr": 3.51, "Bi–Bi": 3.51, "Fe–Fe": 3.51}, "lowest_mixture_of_other_formulas": [{"formula": "Sr2Bi2O5", "space_group": "Pnma", "share_of_atoms": 0.5, "formation_energy_eV_per_atom": -2.212, "structure_is_from": "the Materials Project"}, {"formula": "Sr2Fe2O5", "space_group": "Ima2", "share_of_atoms": 0.5, "formation_energy_eV_per_atom": -2.415}], "energy_above_that_mixture_meV_per_atom": 78}, "notes_on_the_results": {"notes": ["Through its 6 O, Sr1 shares a face with 1 Sr, edges with 3 Sr and 2 Bi, and corners with 6 Sr (Sr–O–Sr 122 to 164°), 1 Bi and 4 Fe. Through its 8 O, Sr2 shares faces with 3 Sr, edges with 1 Sr, 3 Bi and 2 Fe, and corners with 6 Sr, 3 Bi and 1 Fe. Through its 6 O, Bi shares edges with 5 Sr, 2 Bi and 2 Fe, and corners with 4 Sr. Through its 4 O, Fe shares edges with 2 Sr and 2 Bi, and corners with 5 Sr and 2 Fe (Fe–O–Fe 131°).", "Occupations of the d shells' natural orbitals, out of 1 for each spin, with U = 2.5 eV on Fe: Fe, majority 1.00, 0.99 × 4 and minority 0.26, 0.23, 0.18, 0.14, 0.13."]}, "run_times": {"relaxation_and_ground_state": ["The learned potential PET-OMat, first guess at the structure, which DFT may not use (18 atoms): 7 s on 4 vCPUs (Intel Xeon).", "r²SCAN+U single point, 7 runs (18 atoms): from 19 s (40 k-points, light settings) to 38 s (40 k-points, spin-polarised, light settings) on 4 vCPUs (AMD EPYC), summing to 3.7 min.", "r²SCAN+U single point, 11 runs (spin-polarised): from 10 s (18 atoms, 96 k-points, light settings) to 65 s (72 atoms, 24 k-points, light settings) on 16 vCPUs (AMD EPYC), summing to 4.7 min.", "r²SCAN+U relaxation, 2 runs (spin-polarised): 27 s (18 atoms, 40 k-points, 7 steps) and 27 s (36 atoms, 20 k-points, 8 steps) on 16 vCPUs (AMD EPYC).", "r²SCAN+U single point with band energies, 4 runs (36 atoms, spin-polarised): from 27 s (12 k-points, bands at 14 k-points) to 97 s (90 k-points, bands at 61 k-points) on 16 vCPUs (AMD EPYC), summing to 4.7 min.", "r²SCAN+U+SOC single point with band energies (36 atoms, 12 k-points, bands at 14 k-points): 75 s on 16 vCPUs (AMD EPYC).", "Together these used 3.3 vCPU-hours."]}}